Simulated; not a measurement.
{"formula": "NiPt3", "space_group": "Cmmm", "property": "surface energy and work function", "of": {"face": "(0 0 1)", "terminations": ["NiPt, with 2 Pt at 1.38 Å beneath it as cut", "2 Pt, with NiPt at 1.38 Å beneath it as cut"]}, "method": {"name": "r²SCAN on a slab", "program": "dft", "known_error": "In our r²SCAN tests on four faces of Fe and Ni, work functions were 0.25 to 1.0 eV too low, and Fe's mean surface energy matched measurement; other magnets' are untested."}, "notes": ["The slab was started in the crystal's magnetic order, and no other was tried at the face.", "The surface stress is rough: in our test on one face of a metal, it went from 0.8 to 1.9 N/m with the mesh and the thickness.", "The moments are sizes, for each element's outermost atoms, however deep those lie. Each is within a sphere whose radius is about 0.4 of its atom's shortest bond, so a change in that bond at the face changes the value by that alone.", "The cut breaks 33.4 Pt–Pt (2.73 to 2.75 Å), 19.1 Ni–Pt (2.73 Å) and 4.8 Ni–Ni (2.75 Å) bonds per nm², for the two new faces together.", "The slab's two sides differ, so its energy and stress are their means, and any pair of numbers is in the order of the terminations.", "The slab is bare and stoichiometric. A learned potential (PET-OMat) chose its cut and starting positions, from which r²SCAN relaxed it, with its middle held. A reconstruction may have been missed, and no other thickness was tried.", "The values leave out spin–orbit coupling.", "The remaining notes are on the crystal's structure and ground state.", "r²SCAN can give a metal moments that are too large, or that the real one lacks, and can choose the wrong order."], "structure": {"cell": {"a": 5.435, "b": 7.715, "c": 2.751}, "sites": [["Ni", "2a", 0, 0, 0], ["Pt", "2b", 0.5, 0, 0], ["Pt", "4f", 0.25, 0.25, 0.5]], "relaxed_in": "r²SCAN", "starting_structure": "a calculated one from the Alexandria database", "slab": {"atoms": 16, "thickness_A": 11.0, "surface_cell": {"a": 4.72, "b": 4.72, "gamma": 109.7}}}, "values": {"mean_surface_energy_J_per_m2": 2.18, "work_function_eV": [4.85, 5.09], "mean_tensile_surface_stress_averaged_over_directions_N_per_m": 2.0, "outer_atoms_move_out_from_slab_middle_A": [{"Ni": -0.27, "Pt": -0.09}, {"Pt": -0.09}], "moment_within_spheres_of_topmost_atoms_μB": [{"Ni": 1.18}, {"Ni": 1.18}], "their_moment_within_spheres_in_the_crystal_μB": [{"Ni": 1.13}, {"Ni": 1.13}]}, "ground_state": {"method": "r²SCAN", "program": "dft", "energy_above_hull_meV_per_atom": 10, "magnetic_order": "ferromagnetic"}, "notes_on_the_results": {"notes": ["Another cut of this face gives 2.11 J/m².", "The remaining notes are on the crystal's structure and ground state.", "Another structure of this formula, one built by analogy with a form of CoPt₃, in space group R-3m, lies 7 meV per atom below the crystal."]}, "run_times": {"this_property": ["The learned potential PET-OMat, first guess at the structure, which DFT may not use (4 atoms): 8 s on 4 vCPUs (AMD EPYC).", "The learned potential PET-OMat, screening and relaxations of candidate slabs, 4 runs (at most 96 atoms): from 27 s (1 face) to 2.3 min (13 faces) on 16 vCPUs (AMD EPYC), summing to 4.0 min.", "r²SCAN relaxation in a fixed cell, 4 runs (spin-polarised, cell with vacuum): from 46 s (12 atoms, 98 k-points, 4 steps) to 94 s (12 atoms, 112 k-points, 5 steps) on 16 vCPUs (AMD EPYC), summing to 4.3 min.", "r²SCAN single point, 8 runs (spin-polarised): from 23 s (4 atoms, 3,456 k-points) to 99 s (32 atoms, 70 k-points, cell with vacuum) on 16 vCPUs (AMD EPYC), summing to 7.1 min.", "Together these used 4.1 vCPU-hours.", "These runs were for 4 cuts of its faces together."]}}